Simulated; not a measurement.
{"formula": "ScPt", "space_group": "Pm-3m", "property": "phonon-limited electrical resistivity", "method": {"name": "An attempt at harmonic phonons and their coupling to the electrons by linear response in r²SCAN, without spin–orbit coupling, and then at the Boltzmann equation, whose result our own script scales to the converged plasma energy", "program": "dft", "known_error": "In our tests, several metals that have been made had an imaginary phonon in PBEsol, and of the 48 that didn't, three had one in r²SCAN."}, "notes": ["The DFT code relaxed the crystal again in r²SCAN, where its volume is the same. Linear response gave its harmonic phonons and their coupling to the electrons, on a mesh that stands for a supercell 23 Å wide. The electrons' smearing of 0.4 eV, with which the phonons were calculated, can hide a weak charge-density wave. For the sums over the Fermi surface, the phonons and their coupling were interpolated onto a much denser mesh.", "Spin–orbit coupling is left out, which may matter with Pt.", "The remaining notes are on the crystal's structure and ground state.", "A real form can lie above another if it is made at high pressure or temperature. DFT can also misrank two forms, as r²SCAN puts rutile above anatase, and hcp Co above bcc."], "caution": "Some of these results are doubtful; see the notes after them.", "values": {"resistivity_300K_microohm_cm": null}, "structure": {"cell": {"a": 3.285}, "sites": [["Sc", "1a", 0, 0, 0], ["Pt", "1b", 0.5, 0.5, 0.5]], "relaxed_in": "r²SCAN", "starting_structure": "a measured one from the Crystallography Open Database"}, "ground_state": {"method": "r²SCAN", "program": "dft", "energy_above_hull_meV_per_atom": 15, "magnetic_order": "none"}, "notes_on_the_results": {"notes": ["No value is given. Its phonons are real at the calculated wavevectors but come out imaginary between them, as they do in a crystal that is nearly unstable, or on a mesh that is too coarse. One such is 0.3i meV, at q = (0.5, 0.5, 0.21) in the reciprocal axes of the cell that is given, which may be a real instability or the interpolation's fault. There were 6 runs, in which the phonons' mesh, the k-points and the Fermi surface's mesh stood for supercells of the following widths. At 14, 42 and 121 Å, some phonons came out imaginary between the calculated wavevectors. At 16, 49 and 138 Å, a calculated phonon was imaginary, at 0.5i meV. At 16, 66 and 138 Å, some phonons came out imaginary between the calculated wavevectors. At 19, 74 and 139 Å, some phonons came out imaginary between the calculated wavevectors, and λ was 0.82. At 23, 68 and 137 Å, some phonons came out imaginary between the calculated wavevectors, and λ was 0.81. At 28, 85 and 137 Å, some phonons came out imaginary between the calculated wavevectors. No larger mesh was tried, by our limits on a calculation's memory and time. The last run that gave numbers is the one at 23, 68 and 137 Å.", "The run's numbers follow all the same. They may be far off.", "By the Boltzmann equation, phonons give a perfect crystal 20.1 μΩ cm at 300 K.", "Carriers, in r²SCAN: a plasma energy of 7.45 eV, 0.54 states per eV per atom at the Fermi level, and a root mean square speed of 0.84 × 10⁶ m/s.", "Scattering: λ = 0.81, and λ_tr = 1.08 with each collision counted by how much it turns the current. Half of λ_tr comes from phonons under 4.5 meV. The lifetime, by Drude's formula, is 4.39 fs.", "In μΩ cm, the resistivity is 1207 λ_tr over the square of the plasma energy in eV, times 0.99 for how fully 300 K excites the phonons, and times 0.86 for the rest: the current favours the states that scatter least, and the bands change within kT of the Fermi level. With only the temperature and the phonons' excitation changed, as in Ziman's formula, it rises by 0.338% per K at 300 K, and falls to 4.8 μΩ cm at 77 K, where that formula errs high. Half of the resistivity at 77 K comes from phonons under 4.3 meV.", "The mean free path, weighted by the current, is 4.20 nm. A square wire 8 nm wide along an edge of the cubic cell would have 25.1 μΩ cm, if its walls scatter every electron diffusely. Wires in other directions may differ: in our two tests on cubic metals, they gave up to 7% more in NiAl, and about twice as much in ReO₃.", "By Drude's formula, the resistivity is scaled from the plasma energy on the Fermi surface's mesh to the converged one. The mean free path isn't scaled, and its change with the mesh isn't given. With an eighth of the points on the mesh for the Fermi surface, the resistivity comes out within 1%, and the wire's differs by 3%. The full mesh's density of states is within 3% of the converged one. These numbers are from the run at 23, 68 and 137 Å. The usual correction of the interpolated phonons, from the Fermi surface's mesh, couldn't be had, so they are interpolated plainly, which can put λ a fifth or more off.", "The remaining notes are on the crystal's structure and ground state.", "The crystal lies 15 meV per atom above another structure of this formula, one from OQMD in space group Cmcm."]}, "run_times": {"this_property": ["r²SCAN single point (2 atoms, 256 k-points): 5 s on 4 vCPUs (AMD EPYC).", "r²SCAN relaxation, 2 runs (2 atoms): 7 s (2,916 k-points, 3 steps) and 8 s (5,488 k-points, 2 steps) on 4 vCPUs (AMD EPYC).", "r²SCAN DFPT electron–phonon coupling with its ground state, Boltzmann resistivity and Eliashberg equations, stopped early after an imaginary phonon, 2 runs (2 atoms): 5.9 min (1,458 k-points, 54-point q-mesh) and 19 min (15×15×15 k-mesh, 5×5×5 q-mesh) on 16 vCPUs (AMD EPYC).", "r²SCAN DFPT electron–phonon coupling with its ground state, Boltzmann resistivity and Eliashberg equations, stopped early after an imaginary phonon, 2 runs (2 atoms): 28 min (20×20×20 k-mesh, 5×5×5 q-mesh) and 2.9 h (13,500 k-points, 500-point q-mesh) on 60 vCPUs (Intel Xeon).", "r²SCAN DFPT electron–phonon coupling with its ground state, Boltzmann resistivity and Eliashberg equations, 2 runs (2 atoms): 35 min (8,192 k-points, 128-point q-mesh, 54,000-point fine k- and q-mesh) and 71 min (6,912 k-points, 256-point q-mesh, 55,296-point fine k- and q-mesh) on 60 vCPUs (Intel Xeon).", "Together these used 313 vCPU-hours."]}}